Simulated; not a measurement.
{"formula": "Ba2CrF6", "space_group": "P2_1/c", "property": "Bader charges", "method": {"name": "r²SCAN+U (U = 1 eV on Cr), with Bader's analysis of the density", "program": "our DFT code", "known_error": "In our tests on over 100 crystals, our DFT code's and VASP's mean charges of an element differed by 0.01 e in the median, and by about 0.3 e at most, in perchlorates, where our DFT code's match a calculation with all the electrons."}, "notes": ["A Bader charge is not an oxidation state: in a salt it's usually smaller, and in an alloy it also counts how the atoms share the space.", "Our own script averages the atoms' charges, and gives any maximum of the density on a bond between two like atoms of a non-metal or metalloid to those atoms.", "The remaining notes are on the crystal's structure and ground state.", "In our tests on five chlorides and bromides, the gap in r²SCAN with a U was up to 1.5 eV too narrow. We have tested no fluoride, whose gap may be several eV too narrow.", "r²SCAN+U can choose the wrong magnetic order, or give one to a crystal that really has none."], "caution": "The crystal's structure or ground state is in some doubt; see the notes after the results.", "values": {"mean_charges_e": {"Ba": 1.73, "Cr": 1.55, "F": -0.83}, "mean_basin_volumes_Å3": {"Ba": 24.0, "Cr": 10.3, "F": 16.2}}, "structure": {"cell": {"a": 5.332, "b": 7.356, "c": 9.362, "beta": 120.93}, "sites": [["Ba", "4e", 0.2878, 0.1127, 0.7284], ["Cr", "2a", 0, 0, 0], ["F", "4e", 0.1493, 0.0306, 0.239], ["F", "4e", 0.2033, 0.6952, 0.0675], ["F", "4e", 0.352, 0.133, 0.0378]], "relaxed_in": "r²SCAN+U (U = 1 eV on Cr)", "starting_structure": "a calculated one from the Alexandria database"}, "ground_state": {"method": "r²SCAN+U", "program": "our DFT code", "energy_above_hull_meV_per_atom": 83, "magnetic_order": "antiferromagnetic", "kind_of_order_is_decided_in_this_method": false}, "notes_on_the_results": {"notes": ["The remaining notes are on the crystal's structure and ground state.", "Another structure of this formula, one from the Materials Project in space group Cmce, lies 49 meV per atom below the crystal.", "The lowest calculated mixture of competing phases rests on the fitted energy of Cr, with which that metal's compounds are usually off by 0.1 eV for each of its atoms, and seldom by over 0.3. Alloys and other metal-rich compounds of Cr are left out in r²SCAN+U, and one of them might lower the mixture.", "The magnetic order is undecided, since the lowest states are too close to rank with confidence.", "The gap depends on the order: in r²SCAN+U and on the same k-points, another state, with a net moment of 4.0 μB per formula unit, has a gap that is 0.06 eV narrower."]}, "run_times": {"this_property": ["Our DFT code, r²SCAN+U single point with Bader charges (36 atoms, 64 k-points, spin-polarised): 63 s on 16 vCPUs (AMD EPYC)."]}}